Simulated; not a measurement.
{"formula": "Mg3Ni2CuIn3", "space_group": "P-62m", "property": "electric field gradients and quadrupole couplings", "method": {"name": "r²SCAN", "program": "our DFT code", "known_error": "In our tests on 74 crystals, 83 quadrupole couplings of various elements lay typically 10% from the measured ones, and within 25% four times in five, though small ones can be far off."}, "notes": ["The gradients are for atoms at rest. Vzz is the tensor's principal value of largest size. A coupling is the size of eQVzz/h, for the isotope's tabulated quadrupole moment Q (Stone, IAEA, INDC(NDS)-0833, 2021).", "Spin–orbit coupling is left out, which can move the gradients at and beside In. In our tests it moved some heavy elements' by next to nothing, and Bi's in Bi₂Se₃ by over half.", "The gradient at Ni is less sure than the known error says. In our repeats of gradients over 0.3 × 10²¹ V/m² that passed our other checks, our DFT code's and VASP's sizes differed by over a quarter at 17 of 48 sites of Ni and 12 of 44 of Ir, against 4% of all others."], "caution": "Some of these results are doubtful; see the notes after them.", "structure": {"cell": {"a": 7.439, "c": 3.183}, "sites": [["Mg", "3f", 0.2772, 0, 0], ["Ni", "2c", "1/3", "2/3", 0], ["Cu", "1b", 0, 0, 0.5], ["In", "3g", 0.6154, 0, 0.5]], "relaxed_in": "r²SCAN", "starting_structure": "a calculated one from the Alexandria database"}, "values": {"sites": {"Mg": {"Vzz_1e21_V_per_m2": -0.91, "asymmetry": 0.62, "isotope": "25Mg", "quadrupole_coupling_size_MHz": 4.4, "highest_NQR_line_MHz": 1.24}, "Ni": {"Vzz_1e21_V_per_m2": 1.46, "asymmetry": 0.0, "isotope": "61Ni", "quadrupole_coupling_size_MHz": 5.72, "highest_NQR_line_MHz": 2.86}, "Cu": {"Vzz_1e21_V_per_m2": 1.98, "asymmetry": 0.0, "Vzz_axis": "along c", "isotope": "63Cu", "quadrupole_coupling_size_MHz": 10.5, "highest_NQR_line_MHz": 5.26}, "In": {"Vzz_1e21_V_per_m2": 4.16, "asymmetry": 0.82, "isotope": "115In", "quadrupole_coupling_size_MHz": 77.7, "highest_NQR_line_MHz": 12.2}}}, "ground_state": {"method": "r²SCAN", "program": "our DFT code", "energy_above_hull_meV_per_atom": 85, "magnetic_order": "none"}, "notes_on_the_results": {"notes": ["At Cu, a coarser mesh of k-points changes the gradient by 6%.", "By Löwdin's projections, Cu's d orbitals hold 9.82 electrons, and dxy + dx²−y² − (dxz + dyz)/2 − dz² is −0.03, with z along the axis of Vzz. These counts move charge from anions to cations, so they compare only between sites with like neighbours, and to about 0.03 electron. A positive imbalance makes Vzz more positive, but uneven p orbitals, which aren't counted, often outweigh it.", "At Mg, Ni and In, a coarser mesh of k-points may change the gradient by up to a quarter, or by 0.04 × 10²¹ V/m² where it is small.", "Where the asymmetry is near 1, Vzz's sign and axis say little."]}, "run_times": {"this_property": ["Our DFT code, r²SCAN single point with electric field gradients (9 atoms, 3,146 k-points): 38 s on 16 vCPUs (Intel Xeon).", "Our DFT code, r²SCAN single point with electric field gradients (9 atoms, 1,620 k-points): 73 s on 4 vCPUs (Intel Xeon).", "Our DFT code, r²SCAN single point (9 atoms, 784 k-points): 80 s on 4 vCPUs (Intel Xeon).", "Together these used 20 vCPU-minutes."]}}